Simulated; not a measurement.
{"fragment": "NH2NH", "formula": "H3N2", "face": "Ir(100)", "about": "Part of a network of reactions for the thermal atomic layer deposition of Ir on itself. The slab was cut from the crystal at rev-vdW-DF2's lattice (a = 3.859 Å), and is 7.7 Å thick, with its lowest 60% of atoms held. In rev-vdW-DF2 its surface energy is 22% above that of the lowest face that was tried, (111). In rev-vdW-DF2's tests of this slab with Cl, CO and an adatom, a finer k-mesh than the energies' moved an energy of adsorption by up to 0.009 eV (0.5%), a wider cell (where the site was the same) by 0.02 eV (0.9%), and more held layers by 0.06 eV (3.3%), where the percentages are of those energies' mean size. This face is as it was cut. A real clean Ir(100) takes on a denser, nearly hexagonal top layer, which many adsorbates undo, and which wasn't calculated.", "method": "Plane-wave PAW DFT. rev-vdW-DF2 made the structures and vibrations, from starts that learned potentials proposed, and r²SCAN+rVV10, optB88-vdW and RPBE are single points on those structures. optB88-vdW is close kin to rev-vdW-DF2, so their agreement shows little, and RPBE has no dispersion, so it binds large fragments too weakly. A star marks what is adsorbed. Each fragment is alone in its cell on a clean face, where a film that grows is crowded and rough. Energies are electronic, with no zero-point energy unless they say so. The slab is Ir80, with its lowest 48 atoms held, in a cell of 1.19 nm² by 25 Å, with a dipole correction. Its k-mesh is 2×2 shifted for structures and 3×3 shifted for energies, which are extrapolated from a Gaussian smearing of 0.2 eV. Each energy had a search for lower electronic states. rev-vdW-DF2's also tested for a magnet, and the other methods have spin only where it found one. Free molecules and solids were relaxed in rev-vdW-DF2 too, in cells and meshes of their own, and each method has one cutoff for them and the slab. Atoms count as bonded within 1.22 times the sum of their covalent radii plus 0.1 Å, and hollows of different stacking aren't told apart. Wavenumbers are with the slab held still, so by the reduced mass the stretch of a bond to one of its atoms is too low, by up to about half where that atom is much the lighter.", "search": "The learned potential PET-MAD relaxed 40 starts, which were made by docking it at random sites. It then tried 16 changes to the lowest. Another learned potential relaxed 96 more starts. DFT relaxed 3 of the proposed structures.", "known_errors": ["Against 9 binding energies of H, O and small molecules on Ru, Rh and Ir, derived from measurements, the mean absolute error was 0.33 eV (29% of the mean size) in rev-vdW-DF2, 0.49 (43%) in r²SCAN+rVV10, 0.33 (29%) in optB88-vdW and 0.29 (25%) in RPBE. In rev-vdW-DF2, all of them were too strong. RPBE's error is mostly that of NH₃ and two alkanes, which it binds too weakly or not at all. In rev-vdW-DF2, 7 differences between them of over 0.2 eV (0.61 on average) were 25% off, and 100% had the right sign. So rev-vdW-DF2 missed our pass mark (0.2 eV and 25%, with differences under 50% off and 85% right in sign). Trends between faces are barely tested. No measured case had a halogen, a precursor or a large ligand, or was on Mo or a compound.", "A random 75 early fragments were searched again, about three times as hard and from another seed. In rev-vdW-DF2 that found a state over 0.1 eV lower (3% of a mean formation energy) in 6 of them, by at most 0.8 eV. The larger ones among them had had about 50 to 65 starts on PET-MAD, where later ones have 112."], "formation_energy_eV": {"reaction": "2 NH3(g) → NH2NH* + 1.5 H2(g)", "rev-vdW-DF2": 0.19, "r²SCAN+rVV10": 0.13, "optB88-vdW": 0.22, "RPBE": 1.23, "range": "1.10 eV, 249% of their mean size (0.09 eV without RPBE)", "signs": "agree"}, "in_rev-vdW-DF2": {"bonded": "N to 2 Ir; N to 1 Ir", "bonds_to_the_slab_Å": {"N1–Ir(s)": [2.05, 2.14], "N3–Ir(s)": [2.21]}, "own_bonds_Å": {"N1–H2": 1.03, "N1–N3": 1.47, "N3–H4": 1.03, "N3–H5": 1.03}, "bader_charge_e": -0.14, "bader_charges_e": {"N1": -0.66, "H2": 0.39, "N3": -0.66, "H4": 0.4, "H5": 0.4}, "work_function_eV": {"clean": 5.81, "with_it": 4.79}, "d_band_centre_of_the_bonded_atoms_when_clean_eV": -2.02, "largest_move_of_a_slab_atom_Å": 0.12, "wavenumbers_cm-1": "200 228 361 405 530 614 762 814 1086 1190 1293 1519 3227 3334 3343", "poses_and_their_eV_above_it_on_the_structures_mesh": [["N to 2 Ir; N to 1 Ir", 0.0], ["N to 2 Ir", 0.23], ["N to 1 Ir (×2)", 0.3]], "structure_Å": "N1 0.00 0.00 1.56; H2 0.02 0.59 2.39; N3 -0.40 -1.37 1.93; H4 0.40 -1.88 2.33; H5 -1.17 -1.31 2.61; Ir(s) -1.29 0.49 0.04; Ir(s) 1.53 0.38 0.11; Ir(s) -1.19 -2.31 0.09"}, "run_times": ["a search for a fragment's poses with the learned potential PET-MAD (85 atoms): 202 s on 16 vCPUs (Intel Xeon).", "relaxations with a learned potential, and not DFT (85 atoms): 9 s on one shared H100.", "rev-vdW-DF2 relaxation of a slab, 4 runs (80 to 85 atoms): 58 to 139 s each on 16 vCPUs (AMD EPYC, Intel Xeon).", "rev-vdW-DF2 single point on a slab, with a search for lower electronic states, 3 runs (80 to 85 atoms): 29 to 1,220 s each on 16 vCPUs (AMD EPYC, Intel Xeon).", "r²SCAN+rVV10 single point on a slab, with a search for lower electronic states, 2 runs (80 to 85 atoms): 193 to 255 s each on 16 vCPUs (AMD EPYC).", "optB88-vdW single point on a slab, with a search for lower electronic states, 2 runs (80 to 85 atoms): 49 to 68 s each on 16 vCPUs (AMD EPYC).", "RPBE single point on a slab, with a search for lower electronic states, 2 runs (80 to 85 atoms): 56 to 161 s each on 16 vCPUs (AMD EPYC, Intel Xeon).", "rev-vdW-DF2 force constants of an adsorbate by finite differences in the DFT code (85 atoms): 845 s on 16 vCPUs (AMD EPYC)."]}